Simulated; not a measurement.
{"formula": "CsAuBr3", "space_group": "I4/mmm", "property": "relaxed structure and ground state", "method": {"name": "PBE", "program": "dft", "in_general": "The crystal is relaxed with density functional theory in a plane-wave PAW code, using PBE, a GGA functional, with spin. DFT starts from a learned potential's guess (PET-MAD or PET-OMat) where that lies near the starting structure, and from the starting structure too where the guess goes far. A few collinear magnetic orders are tried wherever a moment survives, and the relaxation keeps the starting symmetry unless such an order lowers it. All this is at 0 K, for perfectly ordered crystals, without zero-point energy, spin–orbit coupling, a Hubbard U or long-range dispersion forces."}, "structure": {"cell": {"a": 7.943, "c": 11.798}, "sites": [["Cs", "4d", 0, 0.5, 0.25], ["Au", "2a", 0, 0, 0], ["Au", "2b", 0, 0, 0.5], ["Br", "4e", 0, 0, 0.2076], ["Br", "8h", 0.277, 0.277, 0]], "relaxed_in": "PBE", "starting_structure": "a calculated one from the Materials Project", "before_relaxation": {"space_group": "I4/mmm", "cell": {"a": 7.81, "c": 11.461}, "sites": [["Cs", "4d", 0, 0.5, 0.25], ["Au", "2a", 0, 0, 0], ["Au", "2b", 0, 0, 0.5], ["Br", "4e", 0, 0, 0.2131], ["Br", "8h", 0.2746, 0.2746, 0]]}}, "values": {"volume_Å3_per_atom": 37.22, "density_g_per_cm3": 5.08, "formation_energy_eV_per_atom": -0.914, "band_gap_eV": 0.77, "least_direct_gap_eV": 0.78, "magnetic_order": "none"}, "notes_on_the_results": {"notes": ["Relaxed CsAuBr₃: space group I4/mmm, 10 atoms in the primitive cell, 37.22 Å³ per atom, 5.08 g/cm³", "Neighbours: Cs has 12 Br (4 at 4.00 and 8 at 4.08 Å) [CsBr₁₂ cuboctahedron]. Au1 has 6 Br (2 at 2.45 and 4 at 3.11 Å, the nearest two 180° apart). Au2 has 6 Br (4 at 2.51 and 2 at 3.45 Å) [AuBr₄ square]. Br1 has 2 Au at 2.45 and 3.45 Å (180° apart) and 4 Cs at 4.00 Å. Br2 has 2 Au at 2.51 and 3.11 Å (180° apart) and 4 Cs at 4.08 Å.", "Formation energy: −0.914 eV per atom, from bcc Cs (space group Im-3m), fcc Au (space group Fm-3m) and solid Br₂ (space group Cmce).", "Magnetism: no moments survive from a start with parallel spins.", "Band gap (PBE): 0.77 eV, indirect, from a point near k = (0.43, 0, 0.05) to a point near k = (0.5, 0, 0.07). At their nearest, the two edges' k-points lie 0.06 Å⁻¹ apart. The least direct gap is 0.78 eV, at a point near k = (0.47, 0, 0). Here k is in the reciprocal axes of the conventional cell."]}, "run_times": {"this_calculation": ["PBE single point, 2 runs (10 atoms): 6 s (3×3×3 k-mesh, spin-polarised) and 8 s (128 k-points) on 4 vCPUs (AMD EPYC).", "PBE relaxation, 3 runs (10 atoms): from 9 s (75 k-points, 5 steps) to 11 s (5×5×5 k-mesh, 2 steps) on 4 vCPUs (AMD EPYC), summing to 29 s.", "PBE single point with band energies, 3 runs (10 atoms, 75 k-points): from 8 s (bands at 23 k-points) to 29 s (bands at 60 k-points) on 4 vCPUs (AMD EPYC), summing to 45 s.", "Together these used 5.9 vCPU-minutes."]}}